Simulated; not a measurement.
{"formula": "RbDyS2", "space_group": "R-3m", "property": "point defect", "of": {"defect": "N on S's site"}, "method": {"name": "HSE06 supercell at one k-point, with the atoms held where r²SCAN+rVV10 left them after a search in PBEsol, and corrected for its size", "program": "VASP 6.6.1, with our DFT code for the band gap and the permittivities, and pydefect 0.10.1 for the correction"}, "notes": ["Charges from +3 to −1 were calculated, in a supercell of 48 atoms whose images lie 11.3 Å apart. There, at one mean-value k-point, away from Γ, VASP relaxed 16 defect structures with PBEsol, and then, with r²SCAN+rVV10, the best at each charge that the defect held. A relaxation stops, often at its first step in the second functional, once it is predicted to gain under 4 meV more in the first or 8 meV in the second, and that gain is counted. One that runs out of steps may have up to 50 meV left. The size correction (after Kumagai and Oba) uses a static permittivity of 7.3 to 13.0 by axis.", "Only the nearest neighbours are listed, so longer bonds may be left out.", "The remaining notes are on the crystal's structure and ground state.", "Dy is calculated as trivalent, with its 4f electrons held in the core, so their moment and levels are left out. Its PAW file is pslibrary's, regenerated with an added f projector that was set by agreement with VASP.", "The gap in r²SCAN+rVV10 is usually too narrow, but the 4f levels that are left out, above all Pr's and Tb's, can really lie inside a wide gap, and make the real one narrower still."], "caution": "Some of these results are doubtful; see the notes after them.", "values": {"host_band_gap_eV": 3.19, "stable_charges": null, "transition_levels": [{"charges": "+2/-1", "above_valence_band_eV": null, "below_conduction_band_eV": null}]}, "structure": {"cell": {"a": 4.036, "c": 22.828}, "sites": [["Rb", "3a", 0, 0, 0], ["Dy", "3b", 0, 0, 0.5], ["S", "6c", 0, 0, 0.2312]], "relaxed_in": "r²SCAN+rVV10", "starting_structure": "a measured one from the Crystallography Open Database"}, "ground_state": {"method": "r²SCAN+rVV10", "program": "our DFT code", "energy_above_hull_meV_per_atom": 0, "magnetic_order_without_4f_moments": "none"}, "notes_on_the_results": {"notes": ["VASP then ran HSE06 on four of the defect's structures and on the perfect cell, with the atoms held. Those are the states that were stable in r²SCAN or might become so, and the hybrid hasn't tested any other charge. The valence-band top is the perfect cell's highest level, moved by r²SCAN's step from its k-point to the true top, and the gap of 3.2 eV is HSE06's by our DFT code. The 4f electrons of Dy are held in the core, so any band edge, level or trapping that they would bring is left out.", "The study in r²SCAN has these doubts. The closed shell at a charge of +1 came out unstable beside a stable open one, from whose structure it wasn't started. So a lower form or spin of it may have been missed, and its energy and levels aren't settled. The hybrid ran only on its structures, so a level beside a charge of +1 isn't settled here either.", "As the Fermi level rises through the gap, the defect's charge seems to go from +2 to −1. (+2/−1) isn't settled, and came out 0.91 eV above the valence-band top and 2.28 eV below the conduction-band bottom. It takes more than one electron at once, but there the charge +1 lies 0.06 eV higher and 0 lies 0.06 eV higher, so near that a negative U isn't shown.", "Counting from the valence-band top, the study from r²SCAN+rVV10's energies, in the same gap, has (+2/0) at 0.74 eV; (0/−1) at 0.83 eV. Not all of that study's levels are settled.", "At a charge of −1, it has 3 Dy at 2.22 Å, where S had 3 Dy at 2.76 Å and 3 Rb at 3.30 Å (of which 3 Rb are now 3.66 Å away), and lies 0.5 Å off the site. At a charge of +2, with one unpaired electron and 67% of the atoms' spin on one N, it has 1 S at 1.69 Å and 2 Dy at 2.29 Å, where S had 3 Dy at 2.76 Å and 3 Rb at 3.30 Å (of which 3 Rb are now 3.99 to 5.01 Å away and 1 Dy is now 3.75 Å away), and lies 1.9 Å off the site.", "HSE06 often makes so wide a gap too narrow, by a few tenths of an eV or, in the widest, by over 2 eV, so levels may lie further from one edge or both than is given, and one just inside the true gap may be missed."], "on_the_method": {"known_error": "Only two deep acceptors' levels were checked, which were 0.06 and 0.13 eV deeper than measured."}}, "run_times": {"this_property": ["Our DFT code, r²SCAN single point, 2 runs (4 atoms): 5 s (100 k-points) and 6 s (432 k-points) on 4 vCPUs (AMD EPYC).", "Our DFT code, r²SCAN single point with band energies, 3 runs (4 atoms): from 5 s (100 k-points, bands at 8 k-points) to 6 s (196 k-points, bands at 4 k-points) on 4 vCPUs (AMD EPYC), summing to 17 s.", "Our DFT code, HSE06 single point (4 atoms, 100 k-points): 11 s on 16 vCPUs (AMD EPYC).", "Our DFT code, r²SCAN DFPT Γ-point phonons, permittivity and Born charges with their ground state (4 atoms, 100 k-points, 240-point k-mesh for the field's response in a reduced basis, 1,400-point k-mesh for the sum of the electric susceptibility): 2.7 min on 4 vCPUs (AMD EPYC).", "pydefect, finite-size charge corrections, 20 runs: 2 to 4 s each on 4 vCPUs, summing to 44 s.", "Its runs, timed or not, include those on the perfect crystal, and the semilocal search for the defect's structures."]}}